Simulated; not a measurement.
{"formula": "BaPd2InGe", "space_group": "P4/nmm", "property": "optical response and colour of a metal", "method": {"name": "r²SCAN", "program": "dft", "known_error": "In our tests on 21 metals, its reflectance near 633 nm missed the measured one by 4 percentage points in the median, but by 19 to 28 in copper, TiN and AuAl₂, and in an earlier test by 38 in VN."}, "notes": ["The spectrum is that of independent particles, without local fields or spin–orbit coupling. The free electrons' damping isn't calculated, but taken as 0.1 eV. The transitions between bands are smeared by 0.1 eV, and their lifetimes, which would smooth peaks and dips, are left out.", "A reflectance is a flat surface's at normal incidence, and the colour is that of its mirror reflection in daylight. They and ε are means over polarisations. The film is free-standing and has that mean ε, and the sunlight is AM1.5G. The sphere is far smaller than the wavelength, and a value for a range is a mean over photon energy.", "The lowest plasmon is taken as the first energy at which ε₁ rises through zero with an ε₂ under 2, or under 5 if that zero is sharp. The strongest peak of energy loss can lie far higher. Over 8 eV ε₁ often grazes zero, so the plasmon can be many eV wide, and another zero could have counted. Its energy hasn't been tested against measurement."], "structure": {"origin_choice": 2, "cell": {"a": 4.549, "c": 10.927}, "sites": [["Ba", "2c", 0.25, 0.25, 0.2357], ["Pd", "2a", 0.75, 0.25, 0], ["Pd", "2c", 0.25, 0.25, 0.6515], ["In", "2b", 0.75, 0.25, 0.5], ["Ge", "2c", 0.25, 0.25, 0.8917]], "relaxed_in": "r²SCAN", "starting_structure": "a calculated one from the Open Quantum Materials Database"}, "values": {"unscreened_plasma_energy_of_free_electrons_eV": 4.4, "least_unscreened_plasma_energy_over_polarisations_eV": 3.5, "polarisation_of_plasmon_and_onset": "across c", "lowest_plasmon_eV": 11.68, "interband_onset_eV": null, "reflectance_percent": {"450 nm": 36, "550 nm": 63, "633 nm": 61, "650 nm": 61}, "permittivity_at_633_nm": {"ε1": -6.9, "ε2": 12}, "interband_ε2": {"0.5 eV": 64, "0.75 eV": 47, "1 eV": 37, "1.25 eV": 21, "1.5 eV": 16, "2 eV": 12, "3 eV": 7.2, "5 eV": 6.2}, "plasmonic_quality_−ε1/ε2_at_633_nm": 0.58, "colour_CIELAB": {"L*": 82, "a*": -7, "b*": 23, "C*": 23}, "sunlight_absorbed_by_an_opaque_piece_percent": 36, "daylight_through_a_10_nm_film_percent": 42, "width_of_hyperbolic_range_eV": 0.0, "absorption_of_a_small_sphere_in_water_um2_per_um3": {"400 to 700 nm": 31, "700 to 1350 nm": 5.6}, "mean_interband_ε2_from_800_to_2500_nm": 35}, "ground_state": {"method": "r²SCAN", "program": "dft", "energy_above_hull_meV_per_atom": 24, "magnetic_order": "none"}, "notes_on_the_results": {"notes": ["The free electrons' plasma energy is 4.40 eV (4.8 across c and 3.5 along c). The plasmon is given for light polarised across c, where the crystal conducts best. That polarisation's ε₁ first rises through zero at 4.05 eV, but with an ε₂ of 5.1 that is too damped to count as a plasmon. The lowest zero that is sharp, or has little loss, is the plasmon at 11.68 eV.", "Up to 8 eV, the mean ε₂ of the transitions between bands has local peaks of 7.2 at 3.0 eV and 6.5 at 4.8 eV. For light polarised across c, the ε₂ of the transitions between bands is already over 1 at 0.3 eV, the lowest energy that is looked at, so no onset is given. A clear window, in which it stays under 1 just above the plasmon, is looked for only where the plasmon lies under 5 eV.", "At 633 nm, by axis, ε is −5.0 + 13i across c and −11 + 9.3i along c. Depending on the polarisation, it reflects 56% across c and 70% along c, a contrast of 14 points.", "Between 0.5 and 5 eV, a small sphere of it in water absorbs with its most prominent peak at 2.51 eV, where its cross-section for each volume is 51 μm² per μm³ and ε is −2.7 + 3.5i for the polarisation that absorbs most. By 5 eV that cross-section has risen further, to 66. The sphere's plasmon needs ε₁ near −3.5 and a small ε₂.", "From 2.72 eV to 4.04 eV, ε₁ is negative for one polarisation and positive for another, and that is the widest of several such stretches. But to count as hyperbolic it has to be larger in size than ε₂ in both, and no such range is 0.05 eV wide. Within that stretch it comes nearest at 3.23 eV, where ε is −1.5 + 6.8i across c and 1.4 + 6.0i along c."]}, "run_times": {"this_property": ["r²SCAN single point with independent-particle optics (10 atoms, 256 k-points, 128-point k-mesh for the optics, 172 bands, k·p interpolation between the k-points): 1.8 min on 4 vCPUs (AMD EPYC)."]}}